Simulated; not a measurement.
{"formula": "ZrTi3", "space_group": "Pmm2", "property": "Bader charges", "method": {"name": "r²SCAN, with Bader's analysis of the density", "program": "our DFT code", "known_error": "In our tests on over 100 crystals, our DFT code's and VASP's mean charges of an element differed by 0.01 e in the median, and by about 0.3 e at most, in perchlorates, where our DFT code's match a calculation with all the electrons."}, "notes": ["Sites are numbered by element in the order of the structure's list, and are given only where an element's atoms differ by 0.05 e or more.", "A Bader charge is not an oxidation state: in a salt it's usually smaller, and in an alloy it also counts how the atoms share the space.", "Our own script averages the atoms' charges, and gives any maximum of the density on a bond between two like atoms of a non-metal or metalloid to those atoms.", "Electrons between the atoms, as in an electride, count as an atom's unless the density has a maximum there."], "caution": "The crystal's structure or ground state is in some doubt; see the notes after the results.", "structure": {"cell": {"a": 3.035, "b": 4.765, "c": 5.225}, "sites": [["Zr", "1a", 0, 0, 0], ["Ti", "1b", 0, 0.5, 0.3484], ["Ti", "1c", 0.5, 0, 0.5038], ["Ti", "1d", 0.5, 0.5, 0.8282]], "relaxed_in": "r²SCAN", "starting_structure": "a calculated one from the Alexandria database"}, "values": {"mean_charges_e": {"Zr": -0.28, "Ti": 0.09}, "charges_of_unlike_sites_e": {"Ti1": 0.3, "Ti2": 0.17, "Ti3": -0.19}, "mean_basin_volumes_Å3": {"Zr": 22.9, "Ti": 17.6}}, "ground_state": {"method": "r²SCAN", "program": "our DFT code", "energy_above_hull_meV_per_atom": 71, "magnetic_order": "none"}, "notes_on_the_results": {"notes": ["The remaining notes are on the crystal's structure and ground state.", "Another structure of this formula, one from the Materials Project in space group P6_3/mmc, lies 26 meV per atom below the crystal."]}, "run_times": {"this_property": ["Our DFT code, r²SCAN single point with Bader charges (4 atoms, 2,700 k-points): 79 s on 4 vCPUs (Intel Xeon)."]}}